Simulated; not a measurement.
{"material": "amorphous Ti₀.₇Ta₀.₃O₂.₁₅ on GaN", "family": "amorphous insulators on GaN and silicon carbide", "design": {"channel": "GaN", "host": "Ti", "guest": "Ta", "share": 0.3, "nitrogen": 0}, "what": "one cell of amorphous Ti₀.₇Ta₀.₃O₂.₁₅", "formula": "Ta10Ti23O71", "method": "Quenched from the melt with the learned potential PET-MAD, which also gave the vibrations, and relaxed with its cell in r²SCAN (our DFT code). The gap with vibrations is from one snapshot, so its difference from the gap at rest is noisy. A gap is at Γ. It passes over one filled level for every 20 anions, and up to as many empty ones that are spread over fewer than ten atoms. Our DFT code is version 0.2.0, and VASP is version 6.6.1, in our patched build r10. PET-MAD gives forces in two ways, as the gradient of its energy and by a quicker direct prediction, which needn't agree with it. This cell was quenched with the gradient, and the glasses in the method's own check against measurements with the direct forces. The optical permittivity is from r²SCAN in VASP.", "check_against_measurements": {"summary": "Barriers for holes were compared with 18 photoemission values from three groups, mostly of simple oxides on GaN. A change of insulator within one group's values was 0.63 eV off, against 1.03 eV for predicting no change, but among the metal oxides alone it was hardly better than predicting no change. Barriers for electrons failed the same check (1.6 eV off, no better than no change), and oxynitrides, the interface's own dipole and the other properties are unchecked.", "properties": {"barrier for holes": {"bar": "missed, with an error in a change of 0.63 eV, where 0.5 was allowed and predicting no change gives 1.03", "least_change_taken_as_resolved": "0.65 eV"}}, "failed": {"barrier for electrons": "an error in a change of 1.63 eV, against a bar of 0.50 and 1.60 for predicting no change"}}, "known_limit": "Against 12 measured cases on GaN and SiC, ten of this method's conduction edges were within about 0.8 eV, as often high as low. MgO's was about 3 eV too low, and that of an oxide of Al and Ti 1.5 eV too high. So a change in the barrier for electrons between insulators was no better than predicting none.", "caveats": ["By our own rule, a cell is partly crystallised if its cations' strongest Bragg peak is over half a perfect crystal's. Glassy ones have 0.15 to 0.4 of it, and some lie between.", "The hybrid's gaps of these glasses can miss those of real films by about 2 eV either way. Silica's is 9.9 eV against a measured 8.9 (Afanas'ev and Stesmans, 2000), and MgO's barriers on GaN are 2.3 eV for holes and 0.1 for electrons, against a measured 1.2 and 2.8 (Supardan and colleagues, 2019)."], "quench_ps": 13.8, "partly_crystallised": false, "density_g_cm3": 4.163, "optical_permittivity_zz": 4.076, "gap_ev": {"r2scan": 3.442, "hse06": 4.598, "dielectric_dependent_pbe0": 5.32, "dielectric_dependent_pbe0_with_vibrations": 5.087}, "cations": {"Ta": {"anions_around": 5.4, "median_bond_angstrom": 1.949}, "Ti": {"anions_around": 4.957, "median_bond_angstrom": 1.873}}, "largest_force_left_ev_angstrom": 0.059, "structure_from_learned_potential": {"lattice_angstrom": [[11.901, 0.0, 0.0], [0.0, 11.901, 0.0], [0.0, 0.0, 11.901]], "sites_fractional": [["Ta", 0.339, 0.094, 0.2259], ["O", 0.6221, 0.4532, 0.827], ["O", 0.195, 0.4851, 0.8646], ["Ta", 0.3025, 0.7662, 0.8325], ["O", 0.0934, 0.9207, 0.3002], ["O", 0.8325, 0.1608, 0.5405], ["O", 0.3239, 0.9334, 0.2131], ["O", 0.3275, 0.0888, 0.0481], ["O", 0.5307, 0.8612, 0.5867], ["O", 0.1545, 0.6984, 0.8042], ["O", 0.4407, 0.2232, 0.2088], ["O", 0.2689, 0.2081, 0.5767], ["O", 0.0647, 0.5148, 0.3597], ["O", 0.8369, 0.4073, 0.2802], ["Ti", 0.9776, 0.0616, 0.8375], ["Ta", 0.8817, 0.3242, 0.9331], ["O", 0.071, 0.0953, 0.4827], ["O", 0.6046, 0.0045, 0.2392], ["Ta", 0.3055, 0.3808, 0.8489], ["Ti", 0.5008, 0.2346, 0.3485], ["O", 0.4253, 0.3273, 0.4485], ["Ta", 0.2645, 0.0713, 0.9096], ["Ti", 0.8851, 0.2767, 0.2202], ["O", 0.4643, 0.7829, 0.852], ["O", 0.8933, 0.1665, 0.9011], ["O", 0.3699, 0.3857, 0.7049], ["O", 0.2667, 0.9093, 0.8852], ["Ti", 0.8768, 0.6803, 0.0584], ["O", 0.9149, 0.5949, 0.1792], ["O", 0.3306, 0.7458, 0.6739], ["O", 0.6482, 0.4883, 0.1364], ["O", 0.5571, 0.5676, 0.3047], ["Ti", 0.5779, 0.6302, 0.15], ["Ti", 0.6741, 0.4876, 0.9732], ["O", 0.1084, 0.0627, 0.9197], ["Ti", 0.1828, 0.5655, 0.2633], ["O", 0.7387, 0.531, 0.632], ["O", 0.5895, 0.8718, 0.033], ["Ti", 0.3951, 0.7967, 0.5478], ["Ta", 0.3585, 0.0798, 0.6083], ["O", 0.631, 0.1508, 0.4087], ["Ta", 0.6717, 0.1391, 0.5692], ["Ti", 0.3281, 0.3483, 0.5573], ["Ti", 0.8282, 0.799, 0.8023], ["O", 0.9967, 0.222, 0.3059], ["O", 0.3092, 0.5609, 0.3408], ["Ti", 0.6736, 0.8924, 0.6153], ["O", 0.914, 0.9243, 0.8119], ["O", 0.3983, 0.1039, 0.3739], ["Ti", 0.4355, 0.6547, 0.3452], ["Ti", 0.0555, 0.0835, 0.3341], ["Ti", 0.6011, 0.7764, 0.9168], ["Ti", 0.9782, 0.1799, 0.569], ["O", 0.0011, 0.3315, 0.5423], ["O", 0.4165, 0.6089, 0.1465], ["O", 0.3226, 0.7877, 0.396], ["O", 0.3155, 0.9429, 0.5547], ["O", 0.2182, 0.4434, 0.5176], ["O", 0.9978, 0.6581, 0.963], ["O", 0.9423, 0.2999, 0.081], ["O", 0.7625, 0.5776, 0.3772], ["O", 0.2537, 0.2375, 0.8779], ["O", 0.4664, 0.6688, 0.4894], ["O", 0.8013, 0.5552, 0.9732], ["O", 0.3975, 0.4292, 0.9648], ["O", 0.6121, 0.3459, 0.3334], ["O", 0.0137, 0.1287, 0.7065], ["Ti", 0.9311, 0.8609, 0.2672], ["O", 0.5053, 0.1149, 0.5858], ["O", 0.7372, 0.3411, 0.9869], ["O", 0.0657, 0.5179, 0.6768], ["O", 0.6875, 0.0313, 0.6851], ["O", 0.7786, 0.1655, 0.2343], ["O", 0.2088, 0.4995, 0.1286], ["O", 0.7842, 0.7655, 0.9398], ["O", 0.5201, 0.7678, 0.2456], ["O", 0.306, 0.6676, 0.9558], ["O", 0.826, 0.3447, 0.7729], ["O", 0.7067, 0.7164, 0.1477], ["O", 0.6754, 0.8287, 0.7773], ["O", 0.9414, 0.5827, 0.5095], ["O", 0.1787, 0.7135, 0.2242], ["Ta", 0.734, 0.0396, 0.3241], ["Ti", 0.905, 0.5875, 0.3319], ["O", 0.9856, 0.4394, 0.8897], ["O", 0.3478, 0.0735, 0.7649], ["O", 0.6498, 0.2835, 0.6271], ["O", 0.7667, 0.8857, 0.2683], ["Ti", 0.628, 0.8564, 0.1841], ["O", 0.9296, 0.8171, 0.1254], ["Ti", 0.3278, 0.5493, 0.0457], ["Ti", 0.685, 0.4649, 0.292], ["Ti", 0.8401, 0.6361, 0.6122], ["Ta", 0.0489, 0.58, 0.8344], ["O", 0.1926, 0.1266, 0.258], ["O", 0.7129, 0.9764, 0.4817], ["O", 0.9095, 0.6577, 0.7537], ["O", 0.7936, 0.7829, 0.6135], ["Ta", 0.0624, 0.4718, 0.529], ["O", 0.9087, 0.0166, 0.3256], ["O", 0.9363, 0.7384, 0.3522], ["Ti", 0.2283, 0.8421, 0.2871], ["Ti", 0.7044, 0.4022, 0.7131], ["O", 0.5814, 0.6306, 0.9838]]}, "structure_after_r2scan": {"lattice_angstrom": [[11.739, -0.314, -0.098], [-0.314, 11.853, -0.037], [-0.098, -0.037, 11.607]], "sites_fractional": [["Ta", 0.3296, 0.093, 0.2016], ["O", 0.5887, 0.4153, 0.8309], ["O", 0.3019, 0.4646, 0.873], ["Ta", 0.3085, 0.7589, 0.8424], ["O", 0.0915, 0.9196, 0.2975], ["O", 0.82, 0.1532, 0.4848], ["O", 0.3228, 0.9336, 0.2162], ["O", 0.3225, 0.0834, 0.0387], ["O", 0.5102, 0.8779, 0.5984], ["O", 0.1514, 0.691, 0.8211], ["O", 0.4486, 0.2137, 0.2044], ["O", 0.2579, 0.215, 0.5639], ["O", 0.0667, 0.5188, 0.3615], ["O", 0.8384, 0.4241, 0.3272], ["Ti", 0.9684, 0.0886, 0.8227], ["Ta", 0.8781, 0.3569, 0.9543], ["O", 0.0725, 0.0805, 0.4766], ["O", 0.6205, 0.0043, 0.2199], ["Ta", 0.4169, 0.3701, 0.8489], ["Ti", 0.4935, 0.235, 0.3516], ["O", 0.4064, 0.3368, 0.4266], ["Ta", 0.2789, 0.0712, 0.8754], ["Ti", 0.8852, 0.2954, 0.2545], ["O", 0.4685, 0.7514, 0.8381], ["O", 0.915, 0.2036, 0.9045], ["O", 0.4194, 0.3791, 0.6813], ["O", 0.2872, 0.9074, 0.889], ["Ti", 0.86, 0.6754, 0.0636], ["O", 0.907, 0.5915, 0.1893], ["O", 0.3055, 0.7497, 0.6741], ["O", 0.6507, 0.477, 0.1613], ["O", 0.5606, 0.5712, 0.3248], ["Ti", 0.5745, 0.6169, 0.1561], ["Ti", 0.6492, 0.4434, 0.9961], ["O", 0.1236, 0.0866, 0.8655], ["Ti", 0.1831, 0.5572, 0.2501], ["O", 0.7162, 0.5454, 0.6411], ["O", 0.589, 0.8561, 0.0304], ["Ti", 0.377, 0.8006, 0.5498], ["Ta", 0.3454, 0.0844, 0.5565], ["O", 0.6137, 0.1395, 0.3964], ["Ta", 0.6634, 0.1398, 0.5614], ["Ti", 0.3298, 0.3562, 0.5541], ["Ti", 0.8259, 0.8051, 0.793], ["O", 0.9973, 0.227, 0.3382], ["O", 0.3047, 0.5516, 0.3389], ["Ti", 0.6604, 0.8967, 0.6215], ["O", 0.9038, 0.9408, 0.82], ["O", 0.3766, 0.1105, 0.381], ["Ti", 0.4304, 0.6535, 0.3517], ["Ti", 0.0605, 0.0836, 0.3241], ["Ti", 0.6058, 0.7574, 0.9179], ["Ti", 0.9678, 0.1812, 0.5279], ["O", 0.9974, 0.3348, 0.544], ["O", 0.4192, 0.5943, 0.1529], ["O", 0.3143, 0.7726, 0.3903], ["O", 0.2958, 0.9378, 0.5214], ["O", 0.2241, 0.462, 0.5355], ["O", 0.9802, 0.6673, 0.9724], ["O", 0.9279, 0.3336, 0.11], ["O", 0.7662, 0.6016, 0.4152], ["O", 0.3546, 0.2245, 0.8691], ["O", 0.4592, 0.6756, 0.4999], ["O", 0.7946, 0.512, 0.9852], ["O", 0.4662, 0.4183, 0.0051], ["O", 0.6143, 0.3503, 0.3686], ["O", 0.9656, 0.1363, 0.6777], ["Ti", 0.9257, 0.8599, 0.2705], ["O", 0.4992, 0.1327, 0.5806], ["O", 0.7161, 0.3128, 0.9917], ["O", 0.0668, 0.5084, 0.6972], ["O", 0.6876, 0.0412, 0.6844], ["O", 0.7782, 0.1845, 0.2466], ["O", 0.2152, 0.4811, 0.1187], ["O", 0.7761, 0.7427, 0.9287], ["O", 0.5188, 0.7645, 0.2502], ["O", 0.3083, 0.6662, 0.9746], ["O", 0.8202, 0.3823, 0.7884], ["O", 0.7087, 0.7121, 0.1534], ["O", 0.672, 0.8362, 0.779], ["O", 0.9486, 0.5849, 0.5258], ["O", 0.1753, 0.7064, 0.2116], ["Ta", 0.7377, 0.0427, 0.3271], ["Ti", 0.9182, 0.588, 0.3426], ["O", 0.0042, 0.4543, 0.9099], ["O", 0.3271, 0.0576, 0.7212], ["O", 0.6791, 0.2878, 0.6166], ["O", 0.7635, 0.8785, 0.2913], ["Ti", 0.6313, 0.8496, 0.1867], ["O", 0.9175, 0.8163, 0.1264], ["Ti", 0.3368, 0.527, 0.031], ["Ti", 0.6804, 0.4732, 0.3237], ["Ti", 0.8095, 0.6418, 0.5669], ["Ta", 0.0217, 0.5984, 0.8304], ["O", 0.1847, 0.1352, 0.2319], ["O", 0.6945, 0.9739, 0.4801], ["O", 0.9057, 0.6729, 0.7445], ["O", 0.7825, 0.7906, 0.609], ["Ta", 0.0665, 0.4763, 0.5422], ["O", 0.9104, 0.0237, 0.2967], ["O", 0.9478, 0.7411, 0.3634], ["Ti", 0.2214, 0.8357, 0.2846], ["Ti", 0.6962, 0.4089, 0.7149], ["O", 0.5855, 0.6141, 0.9891]]}, "run_times": ["r²SCAN and HSE06 on the channel's crystal in our DFT code (4 atoms): 11 s on 16 vCPUs (Intel Xeon).", "melt and quench of the insulator on the channel with PET-MAD, 10 runs (284 atoms): 554 to 1,378 s each on 16 vCPUs (AMD EPYC, Intel Xeon).", "r²SCAN relaxation of the stack in our DFT code, 10 runs (374 atoms): 378 to 1,864 s each on 16 vCPUs (Intel Xeon).", "melt, quench and vibrations of the glass with PET-MAD, on its energy's gradient, 6 runs (104 atoms): 3,385 to 3,578 s each on 4 vCPUs (AMD EPYC).", "r²SCAN relaxation of the glass in our DFT code, 6 runs (104 atoms): 181 to 881 s each on 16 vCPUs (AMD EPYC, Intel Xeon).", "levels of the glass in our DFT code, once with HSE06 and twice with dielectric-dependent PBE0, 6 runs (104 atoms): 277 to 481 s each on 16 vCPUs (AMD EPYC, Intel Xeon)."]}